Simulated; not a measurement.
{"formula": "SeO2", "space_group": "Pmc2_1", "property": "core-level shift in X-ray photoemission", "of": {"line": "O 1s", "reference": "IrO₂, in space group 136"}, "method": {"name": "r²SCAN without spin–orbit coupling, with a core electron taken out of one atom in a supercell of 96 atoms, and the valence electrons relaxed (ΔSCF). Our own script subtracts the reference crystal's result", "program": "VASP 6.6.1, with our DFT code and pydefect 0.10.1 for a charged supercell's images", "known_error": "In our tests on 16 lines of oxides with a gap, 11 shifts were 0.4 to 1.5 eV above the measured ones, by 1.1 on average, and the others, which were Ti's and those of the narrow-gap Bi₂O₂Se, were up to 0.8 below them."}, "notes": ["The hole leaves the supercell charged. The screening part includes a correction of +0.42 eV for its periodic images, with the electrons' permittivity of 3.3 to 4.7 that our DFT code gives in r²SCAN.", "Counted from the valence band's top, as the known error's measurements of such crystals are too, a shift tells as much of that top as of the atom's charge. Counted from the Fermi level, as most spectra are, the line would lie higher by up to that top's real distance from the conduction band. The top is r²SCAN's, whose error differs between kinds of state, so a small shift between two crystals with unlike tops may be the functional's.", "The sites of O are numbered as the structure lists them, and a value without a site is the mean over its atoms.", "A positive shift is a higher binding energy than the reference's. The initial-state part is from the level's depth in the ground state, and the screening part is positive where the hole is screened less well than in the reference. Satellites, vibrations and surfaces are left out.", "The level's depth is from the crystal's own cell, and the screening part from two runs of the supercell with the same settings, with the hole and without. There the hole's atom is a species of its own, and the others may have softer PAW files.", "The reference was calculated at its measured structure.", "The remaining notes are on the crystal's structure and ground state.", "The gap in r²SCAN+rVV10 is typically 20 to 30% too narrow, by our tests."], "structure": {"cell": {"a": 5.081, "b": 4.496, "c": 14.602}, "sites": [["Se", "2a", 0, 0.0252, 0], ["Se", "2a", 0, 0.4576, 0.2522], ["Se", "2b", 0.5, 0.1651, 0.6892], ["Se", "2b", 0.5, 0.4123, 0.9418], ["O", "2a", 0, 0.1024, 0.2321], ["O", "2a", 0, 0.3264, 0.474], ["O", "2b", 0.5, 0.0254, 0.5864], ["O", "2b", 0.5, 0.4428, 0.3397], ["O", "4c", 0.249, 0.4409, 0.669], ["O", "4c", 0.2502, 0.1366, 0.9195]], "relaxed_in": "r²SCAN+rVV10", "starting_structure": "a calculated one from the Materials Project"}, "values": {"binding_energy_from_the_valence_band_top_eV": 528.91, "binding_energy_shift_eV": -1.09, "initial_state_part_eV": -2.58, "screening_part_eV": 1.49, "binding_energy_from_the_valence_band_top_by_site_eV": {"O1": 528.57, "O2": 528.56, "O3": 528.47, "O4": 528.53, "O5": 529.27, "O6": 529.31}, "binding_energy_shift_by_site_eV": {"O1": -1.43, "O2": -1.44, "O3": -1.53, "O4": -1.47, "O5": -0.73, "O6": -0.69}, "initial_state_part_by_site_eV": {"O1": -3.04, "O2": -3.05, "O3": -3.1, "O4": -3.04, "O5": -2.12, "O6": -2.08}, "screening_part_by_site_eV": {"O1": 1.61, "O2": 1.61, "O3": 1.57, "O4": 1.57, "O5": 1.39, "O6": 1.39}, "counted_from": "the valence band's top", "reference_counted_from": "the Fermi level"}, "ground_state": {"method": "r²SCAN+rVV10", "program": "our DFT code", "energy_above_hull_meV_per_atom": 0, "magnetic_order": "none"}, "run_times": {"this_property": ["Our DFT code, r²SCAN DFPT permittivity and Born charges with their ground state (24 atoms, 32 k-points, further k-points of its own for the field's response): 28 s on 16 vCPUs (AMD EPYC).", "pydefect, image-charge correction: 2 s on 4 vCPUs (AMD EPYC).", "Its runs, timed or not, include those on its reference."]}}